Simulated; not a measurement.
{"formula": "BiO(IO3)", "space_group": "Pca2_1", "property": "point defect", "of": {"defect": "F on O's site", "site": ["O", "4a", 0.2398, 0.001, 0.7359]}, "method": {"name": "DD-RSH-CAM supercell at one k-point, with the atoms held where r²SCAN+rVV10 left them after a search in PBEsol, and corrected for its size", "program": "VASP 6.6.1, with our DFT code for the band gap and the permittivities, and pydefect 0.10.1 for the correction", "known_error": "Seventeen donors' levels were 0.19 eV from measured ones on average, but the six deeper than 0.1 eV were 0.4 off and the worst 1.7."}, "notes": ["Charges from +1 to −1 were calculated, in a supercell of 96 atoms whose images lie 11.4 Å apart. There, at one mean-value k-point, away from Γ, VASP relaxed 13 defect structures with PBEsol, and then, with r²SCAN+rVV10, the best at each charge that the defect held. A relaxation stops, often at its first step in the second functional, once it is predicted to gain under 4 meV more in the first or 8 meV in the second, and that gain is counted. One that runs out of steps may have up to 50 meV left. The size correction (after Kumagai and Oba) uses a static permittivity of 17 to 41 by axis. Of three sites it is on the one that is lowest at a charge of +1, by 0.29 and 0.47 eV in PBEsol. Its other charges were started only there, and on another site its levels may differ. Of the four sites that O has, only three were calculated.", "Only the nearest neighbours are listed, so longer bonds may be left out.", "In our tests on nine oxides of Zn, Cd or main-group metals, DD-RSH-CAM's gap was always wider than the measured one, by 0.7 eV on average. So this gap may be too wide, and levels may lie nearer one edge or both than is given.", "The remaining notes are on the crystal's structure and ground state.", "Without spin–orbit coupling, a wide gap in r²SCAN+rVV10 of an oxide of Bi is typically within about 10% of the measured edge of absorption.", "With spin–orbit coupling a gap in r²SCAN+rVV10 is usually too narrow, so it needn't be nearer the real one than the gap without."], "caution": "Some of these results are doubtful; see the notes after them.", "values": {"host_band_gap_eV": 4.23, "stable_charges": [1, -1], "transition_levels": [{"charges": "+1/-1", "above_valence_band_eV": 3.36, "below_conduction_band_eV": 0.87}]}, "structure": {"cell": {"a": 5.621, "b": 11.016, "c": 5.702}, "sites": [["Bi", "4a", 0.016, 0.1102, 0], ["I", "4a", 0.0021, 0.368, 0.4776], ["O", "4a", 0.1177, 0.2189, 0.3859], ["O", "4a", 0.1531, 0.7017, 0.227], ["O", "4a", 0.2398, 0.001, 0.7359], ["O", "4a", 0.2418, 0.4315, 0.1342]], "relaxed_in": "r²SCAN+rVV10", "starting_structure": "a measured one from the Crystallography Open Database"}, "ground_state": {"method": "r²SCAN+rVV10", "program": "our DFT code", "energy_above_hull_meV_per_atom": 0, "magnetic_order": "none"}, "notes_on_the_results": {"notes": ["VASP then ran DD-RSH-CAM on three of the defect's structures and on the perfect cell, with the atoms held. Those are the states that were stable in r²SCAN or might become so, and the hybrid hasn't tested any other charge. The valence-band top is the perfect cell's highest level, moved by r²SCAN's step from its k-point to the true top, and the gap of 4.2 eV is DD-RSH-CAM's by our DFT code. These values leave out spin–orbit coupling, which narrows the ground state's gap by 0.23 eV. DD-RSH-CAM's share of exact exchange falls from 100% at short range to 19% at long range, which is the inverse of the crystal's electronic permittivity, and is half way between at 0.4 Å.", "As the Fermi level rises through the gap, the defect's charge goes from +1 to −1. (+1/−1) lies 3.36 eV above the valence-band top and 0.87 eV below the conduction-band bottom. It takes more than one electron at once (negative U), and there the charge 0 lies 0.86 eV higher by a hydrogen-like estimate.", "Counting from the valence-band top, the study from r²SCAN+rVV10's energies, in HSE06's gap of 3.5 eV, has (+1/−1) at 2.66 eV. That puts (+1/−1) 0.88 eV below HSE06's conduction-band bottom.", "At a charge of +1, it has 4 Bi at 2.44 to 2.61 Å and 5 O at 2.64 to 2.84 Å, where O had 4 Bi at 2.27 to 2.49 Å and 5 O at 2.67 to 2.85 Å. At a charge of −1, it has 4 Bi at 2.44 to 2.59 Å and 5 O at 2.66 to 2.89 Å, where O had 4 Bi at 2.27 to 2.49 Å and 5 O at 2.67 to 2.85 Å, and one O atom has moved 1.1 Å off its site.", "At a charge of −1, DD-RSH-CAM leaves a force of 2.0 eV/Å, net of any in the perfect cell, on an atom, so that state might gain up to some tenths of an eV by relaxing.", "At a charge of −1 the extra electrons spread widely from each of the search's usual starting structures that settled in PBEsol, whose conduction band lies too low. So four distorted starting structures were relaxed again at a k-point where that band lies 0.42 eV higher. The lowest structure that kept those electrons localised was relaxed in r²SCAN+rVV10 at the usual k-point, and kept them there too."]}, "run_times": {"this_property": ["Our DFT code, r²SCAN DFPT permittivity and Born charges with their ground state (24 atoms, 24 k-points, further k-points of its own for the field's response): 59 s on 16 vCPUs (Intel Xeon).", "Our DFT code, RPA@r²SCAN dielectric matrix at one q-point with its ground state (24 atoms, 2 k-points, 1,473 empty bands, 150 eV screening cutoff): 29 s on 16 vCPUs (AMD EPYC).", "Our DFT code, DD-RSH-CAM single point (24 atoms, 24 k-points): 98 s on 16 vCPUs (AMD EPYC).", "Our DFT code, DD-RSH-CAM's screened stand-in single point with band energies (24 atoms, 24 k-points, bands at 4 k-points): 4.0 min on 16 vCPUs (Intel Xeon).", "Our DFT code, r²SCAN single point (24 atoms, 24 k-points): 15 s on 4 vCPUs (AMD EPYC).", "Our DFT code, r²SCAN single point (24 atoms, 120 k-points): 10 s on 16 vCPUs (AMD EPYC).", "Our DFT code, r²SCAN single point with band energies, 3 runs (24 atoms, 24 k-points): from 13 s (bands at 48 k-points) to 21 s (bands at 61 k-points) on 16 vCPUs, summing to 54 s.", "Our DFT code, HSE06 single point with band energies (24 atoms, 24 k-points, bands at 4 k-points): 2.8 min on 16 vCPUs (AMD EPYC).", "Our DFT code, r²SCAN single point with band energies (24 atoms, 75 k-points, bands at 4 k-points): 31 s on 4 vCPUs (AMD EPYC).", "Our DFT code, r²SCAN DFPT Γ-point phonons, permittivity and Born charges with their ground state (24 atoms, 24 k-points, further k-points of its own for the field's response): 1.8 min on 16 vCPUs (AMD EPYC).", "Our DFT code, r²SCAN DFPT Γ-point phonons with their ground state (24 atoms, 100 k-points): 3.3 min on 16 vCPUs (AMD EPYC).", "pydefect, finite-size charge corrections, 15 runs: 2 to 3 s each on 4 vCPUs, summing to 31 s.", "Its runs, timed or not, include those on the perfect crystal, and the semilocal search for the defect's structures."]}}